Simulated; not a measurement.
{"formula": "Na3AcBi2Se6", "space_group": "C2/m", "property": "orbital make-up of the electronic states", "method": {"name": "r²SCAN+rVV10, with Löwdin's projections of the states", "program": "our DFT code", "known_error": "In our tests on 61 crystals, our DFT code and VASP agreed within 0.05 eV on a centre and 1 point on a share nine times in ten, but another choice of orbitals often changes a share by 10 to 60% of itself, and typically moves a centre by 0.1 eV, or by 0.3 for an early metal's d and 0.7 for a metal's p."}, "notes": ["Our DFT code projects the states on free atoms' orbitals, made orthogonal by Löwdin's method, and our own script averages over energy, so counts and shares are approximate.", "A shell's centre is the mean energy of the middle 80% of its filled states, over all its element's atoms, and its marks are the means around their 10% and 90% points. Its count includes its share of the bonds, so a formally empty shell has one too.", "Energies are from the valence-band top, and states are counted down to −12 eV, or −17 for Bi 6s, Bi 6p, Ac 6d and Se 4p. A shell may have gaps between its marks, so its centre is a mean and needn't be a level. Weight in a distant band can pull a mark far out, and the centre too.", "The shares of the highest filled and the lowest empty state are means over any states that are degenerate with them. Those within 0.3 eV can differ, since a flatter band nearby can outweigh that state.", "The rest of the states lies in shells that aren't named, such as most elements' outer s, or in no orbital, as between the atoms. Most metals' empty p shells aren't projected on, so their neighbours' counts and shares take in part of that weight.", "The d shell of Ac is wide enough to take in part of the neighbours' states, so its weight in the filled states can be too high.", "The f shell of Ac is empty in the free atom, so its count is mixed in from other states, and its weight in the filled states depends much on the projection.", "These states are calculated without spin–orbit coupling, which would split Bi 6p and Se 4p.", "The remaining notes are on the crystal's structure and ground state.", "Without spin–orbit coupling, the gap in r²SCAN+rVV10 of a compound of Pb, Bi or Po can be far wider than the real one, as it is in PbTe and Bi₂Te₃.", "With spin–orbit coupling a gap in r²SCAN+rVV10 is usually too narrow, so it needn't be nearer the real one than the gap without."], "values": {"filled_shells": {"Bi 6s": {"electrons_per_atom": 2.0, "centre_eV": -9.68, "lower_mark_eV": -12.7, "upper_mark_eV": -2.7}, "Bi 6p": {"electrons_per_atom": 2.2, "centre_eV": null, "lower_mark_eV": null, "upper_mark_eV": -1.9}, "Ac 6d": {"electrons_per_atom": 1.8, "centre_eV": null, "lower_mark_eV": null, "upper_mark_eV": -0.6}, "Ac 5f": {"electrons_per_atom": 0.5, "centre_eV": -2.74, "lower_mark_eV": -11.2, "upper_mark_eV": -0.4}, "Se 4p": {"electrons_per_atom": 4.8, "centre_eV": -1.52, "lower_mark_eV": -3.3, "upper_mark_eV": -0.4}}, "shares_within_0.3_eV_of_the_valence_band_top_percent": {"Se 4p": 81, "Bi 6s": 11, "Ac 6d": 4, "Ac 5f": 2, "the rest": 2}, "shares_within_0.3_eV_of_the_conduction_band_bottom_percent": {"Bi 6p": 54, "Se 4p": 20, "Ac 5f": 2, "Ac 6d": 2, "the rest": 22}, "shares_of_the_highest_filled_state_percent": {"Se 4p": 84, "Bi 6s": 12, "Ac 5f": 3, "the rest": 1}, "shares_of_the_lowest_empty_state_percent": {"Bi 6p": 52, "Se 4p": 21, "Ac 5f": 2, "the rest": 26}}, "structure": {"cell": {"a": 7.407, "b": 12.842, "c": 7.388, "beta": 109.53}, "sites": [["Na", "2a", 0, 0, 0], ["Na", "4g", 0, 0.3323, 0], ["Bi", "4h", 0, 0.167, 0.5], ["Ac", "2d", 0, 0.5, 0.5], ["Se", "4i", 0.2354, 0, 0.7469], ["Se", "8j", 0.2454, 0.1738, 0.2562]], "relaxed_in": "r²SCAN+rVV10", "starting_structure": "a calculated one from the Alexandria database"}, "ground_state": {"method": "r²SCAN+rVV10", "program": "our DFT code", "energy_above_hull_meV_per_atom": 1, "magnetic_order": "none"}, "notes_on_the_results": {"notes": ["Part of Bi 6p lies far down, among the s bands, which pull its lower mark down to −9.7 eV, and can pull its centre too, which comes out at −3.42 eV, so neither is given as a value.", "Part of Ac 6d lies far down, among the s bands, which pull its lower mark down to −12.0 eV, and can pull its centre too, which comes out at −3.47 eV, so neither is given as a value."]}, "run_times": {"this_property": ["Our DFT code, r²SCAN+rVV10 single point with density of states (12 atoms, 4×4×4 k-mesh, 648-point k-mesh for the density of states): 71 s on 16 vCPUs (Intel Xeon)."]}}